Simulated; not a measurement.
{"formula": "Sc2VRu5B2", "space_group": "P4/mbm", "property": "orbital make-up of the electronic states", "method": {"name": "r²SCAN, with Löwdin's projections of the states", "program": "our DFT code", "known_error": "In our tests on 61 crystals, our DFT code and VASP agreed within 0.05 eV on a centre and 1 point on a share nine times in ten, but another choice of orbitals often changes a share by 10 to 60% of itself, and typically moves a centre by 0.1 eV, or by 0.3 for an early metal's d and 0.7 for a metal's p."}, "notes": ["Our DFT code projects the states on free atoms' orbitals, made orthogonal by Löwdin's method, and our own script averages over energy, so counts and shares are approximate.", "A shell's centre is the mean energy of the middle 80% of its filled states, over all its element's atoms, and its marks are the means around their 10% and 90% points. Its count includes its share of the bonds, so a formally empty shell has one too.", "Energies are from the Fermi level, and states are counted down to −12 eV, or −17 for Sc 3d, V 3d and B 2p. A shell may have gaps between its marks, so its centre is a mean and needn't be a level. Weight in a distant band can pull a mark far out, and the centre too.", "Densities of states are of both spins, and are converged to about 5%, except beside narrow peaks and in dips. Those at the Fermi level are averaged over about 0.1 eV, so beside a steep edge they take in its tail.", "The rest of the states lies in shells that aren't named, such as most elements' outer s, or in no orbital, as between the atoms. Most metals' empty p shells aren't projected on, so their neighbours' counts and shares take in part of that weight.", "The d shell of Sc is wide enough to take in part of the neighbours' states, so its weight in the filled states and at the Fermi level can be too high."], "values": {"filled_shells": {"Sc 3d": {"electrons_per_atom": 1.8, "centre_eV": -2.17, "lower_mark_eV": -5.0, "upper_mark_eV": -0.5}, "V 3d": {"electrons_per_atom": 3.7, "centre_eV": -2.25, "lower_mark_eV": -4.1, "upper_mark_eV": -0.6}, "Ru 4d": {"electrons_per_atom": 7.3, "centre_eV": -2.53, "lower_mark_eV": -4.9, "upper_mark_eV": -0.6}, "B 2p": {"electrons_per_atom": 2.4, "centre_eV": -3.95, "lower_mark_eV": -5.7, "upper_mark_eV": -1.1}}, "states_at_the_fermi_level_per_eV_per_atom": 0.64, "mean_states_per_eV_per_atom_in_ranges_from_the_fermi_level": {"−1.5 to 0 eV": 1.03, "−0.3 to 0 eV": 0.71, "0 to 0.3 eV": 0.6, "0 to 1.5 eV": 0.37}, "shares_at_the_fermi_level_percent": {"Ru 4d": 59, "Sc 3d": 11, "V 3d": 9, "B 2p": 7, "the rest": 14}, "states_at_the_fermi_level_per_eV_per_atom_of_its_element": {"Sc 3d": 0.36, "V 3d": 0.6, "Ru 4d": 0.75, "B 2p": 0.21}}, "structure": {"cell": {"a": 9.302, "c": 3.001}, "sites": [["Sc", "4g", 0.1741, 0.6741, 0], ["V", "2a", 0, 0, 0], ["Ru", "2c", 0, 0.5, 0.5], ["Ru", "8j", 0.071, 0.2115, 0.5], ["B", "4g", 0.3763, 0.8763, 0]], "relaxed_in": "r²SCAN", "starting_structure": "a calculated one from the Alexandria database"}, "ground_state": {"method": "r²SCAN", "program": "our DFT code", "energy_above_hull_meV_per_atom": 0, "magnetic_order": "none"}, "notes_on_the_results": {"notes": ["Within 1.5 eV of the Fermi level the density of states, per eV and atom and averaged over about 0.1 eV, is highest (1.34) at −1.45 eV. Within 1.5 eV of the Fermi level it is lowest (0.15) at +0.65 eV."]}, "run_times": {"this_property": ["Our DFT code, r²SCAN single point with density of states (20 atoms, 192 k-points, 1,078-point k-mesh for the density of states): 34 s on 16 vCPUs (AMD EPYC)."]}}